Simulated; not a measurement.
{"formula": "Zn4Al3", "space_group": "C2/m", "property": "electric field gradients and quadrupole couplings", "method": {"name": "r²SCAN", "program": "dft", "known_error": "In our tests on 74 crystals, 83 quadrupole couplings of various elements lay typically 10% from the measured ones, and within 25% four times in five, though small ones can be far off."}, "notes": ["The gradients are for atoms at rest. Vzz is the tensor's principal value of largest size. A coupling is the size of eQVzz/h, for the isotope's tabulated quadrupole moment Q (Stone, IAEA, INDC(NDS)-0833, 2021). A site's number counts its element's sites in the structure's order."], "caution": "Some of these results are doubtful; see the notes after them.", "values": {"sites": {"Zn1": {"Vzz_1e21_V_per_m2": -2.71, "asymmetry": 0.46, "isotope": "67Zn", "quadrupole_coupling_size_MHz": 8.01, "highest_NQR_line_MHz": 2.31}, "Zn2": {"Vzz_1e21_V_per_m2": -4.0, "asymmetry": 0.45, "isotope": "67Zn", "quadrupole_coupling_size_MHz": 11.8, "highest_NQR_line_MHz": 3.41}, "Al1": {"Vzz_1e21_V_per_m2": -1.33, "asymmetry": 0.22, "Vzz_axis": "towards a neighbouring Zn", "isotope": "27Al", "quadrupole_coupling_size_MHz": 4.73, "highest_NQR_line_MHz": 1.41}, "Al2": {"Vzz_1e21_V_per_m2": 0.52, "asymmetry": 0.86, "Vzz_axis": "at 72° to its shortest bond (to Zn)", "isotope": "27Al", "quadrupole_coupling_size_MHz": 1.86, "highest_NQR_line_MHz": 0.503}}}, "structure": {"cell": {"a": 13.286, "b": 2.872, "c": 6.285, "beta": 112.47}, "sites": [["Zn", "4i", 0.0901, 0, 0.7023], ["Zn", "4i", 0.3861, 0, 0.6223], ["Al", "2a", 0, 0, 0], ["Al", "4i", 0.2243, 0, 0.1663]], "relaxed_in": "r²SCAN", "starting_structure": "a calculated one from the Alexandria database"}, "ground_state": {"method": "r²SCAN", "program": "dft", "energy_above_hull_meV_per_atom": 82, "magnetic_order": "none"}, "notes_on_the_results": {"notes": ["By Löwdin's projections, Al1's p orbital along the axis of Vzz holds 1.05 electrons, and the two across it 0.86 each on average; Al2's p orbital along the axis of Vzz holds 0.93 electrons, and the two across it 0.87 each on average. These counts move charge from anions to cations, so they compare only between sites with like neighbours, and to about 0.03 electron. In our tests an imbalance of under 0.2 electron followed the gradient poorly.", "At Zn1 and Zn2, a coarser mesh of k-points may change the gradient by up to a quarter, or by 0.04 × 10²¹ V/m² where it is small.", "Where the asymmetry is near 1, Vzz's sign and axis say little.", "The remaining notes are on the crystal's structure and ground state.", "Another structure of this formula, one from Alexandria in space group P-1, lies 36 meV per atom below the crystal."]}, "run_times": {"this_property": ["r²SCAN single point with electric field gradients, 2 runs (7 atoms): 19 s (1,800 k-points) and 25 s (3,900 k-points) on 16 vCPUs.", "r²SCAN single point (7 atoms, 768 k-points): 42 s on 4 vCPUs (Intel Xeon).", "Together these used 15 vCPU-minutes."]}}